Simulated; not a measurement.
{"material": "P-62m Pd₂Si(0001) on Fm-3m Rh₂P(111)", "family": "joints between two conductors", "design": {"substrate": "Rh2P", "film": "Pd2Si", "fit": 1}, "method": "One abrupt interface between two stoichiometric slabs in vacuum, at 0 K, with the film strained to the substrate. Indices are on the axes of each space group's standard setting. Each crystal was relaxed beforehand in r²SCAN+rVV10 in VASP. The learned potential PET-MAD ranked its faces and endings, and with D3 chose the arrangement, and but for magnetic metals and some other magnets set the film's thinning and inner displacements and each slab's far face, which DFT holds as they are. r²SCAN+rVV10 in our DFT code (PAW, 480 eV, dipole correction) relaxed up to 6 Å on each side of the interface, and the same atoms of each slab alone, for up to three pairs of endings. The values are those of the pair with the highest work of separation less the cost of its two cuts, which is the potential's less what the bare slabs gain in DFT.", "check_against_measurements": {"summary": "The works were compared with published values for 30 pairs. The 6 pairs of solid elements, whose values rest on estimated surface energies, were 0.27 J/m² off (root mean square), but the 24 of a metal on a carbide, nitride or boride, mostly measured as liquid drops and then raised by 28% (the median by which the solid metals' calculated surface energies exceed their liquids' measured surface tensions), were 1.3 J/m² too high on average, and their differences hardly beat predicting none (1.15 against 1.26 J/m²). The work functions of 41 faces, nearly all of elements, were 0.31 eV off, and 0.11 eV too low on average. Works between other compounds, and the distance, are unchecked. About a fifth of the library was added after this comparison: most of its magnets, ordered alloys and semimetals, every crystal of over 24 atoms, and those with Pr, Nd or a noble gas.", "properties": {"work of separation": {"bar": "missed, with an error in a change of 1.18 J/m², against a bar of 0.45 and 1.44 for predicting no change", "least_change_taken_as_resolved": "1.45 J/m²"}, "contact potential": {"bar": "missed, with an error in a change of 0.41 eV, against a bar of 0.30 and 0.82 for predicting no change", "least_change_taken_as_resolved": "0.45 eV"}}}, "warnings": ["Nothing tests how far the two crystals would react in time, or whether this interface could be grown. Other faces, endings or oxygen contents can give very different values."], "substrate": {"formula": "Rh2P", "space_group": "Fm-3m", "lattice_lengths_A": [5.498, 5.498, 5.498], "face": "(111)", "cells_in_the_ending": 1, "outer_planes_before_relaxing": "Rh, P at 0.8 Å, Rh at 1.6 Å", "on_the_relaxed_bare_face": "each element's outermost atom lies at a depth of 0.0 Å for Rh and 0.7 Å for P", "bare_work_function_eV": 4.69}, "film": {"formula": "Pd2Si", "space_group": "P-62m", "lattice_lengths_A": [6.466, 6.466, 3.492], "face": "(0001)", "cells_in_the_ending": 1, "outer_planes_before_relaxing": "Pd₃Si₂, Pd₃Si at 1.7 Å", "on_the_relaxed_bare_face": "each element's outermost atom lies at a depth of 0.0 Å for Pd and 0.3 Å for Si", "note": "The lattice lengths are the unstrained crystal's, and the bare levels the strained film's.", "bare_work_function_eV": 4.54}, "fit": "1 cell of Pd₂Si(0001) on 3 of Rh₂P(111), with [1-210] along [1-21], in 39.3 Å² and 72 atoms; the film is strained by +4.2% and +4.2% in the plane and −8.2% along its normal", "values": {"work_of_separation_J_per_m2": 3.29, "shortest_distance_across_A": 2.3, "contact_potential_eV": -0.15}, "standard_errors": {"work_of_separation_J_per_m2": 0.08, "contact_potential_eV": 0.08, "shortest_distance_across_A": 0.1}, "definitions": {"work_of_separation_J_per_m2": "The energy to part the interface into two relaxed slabs, with the film still strained.", "shortest_distance_across_A": "The shortest distance between an atom of the substrate and one of the film.", "contact_potential_eV": "The film's work function less the substrate's, on the bare faces that join.", "standard_errors": "Rough allowances for tied endings, a field in a slab, charge in r²SCAN's bands or a semimetal's gap on the k-mesh. They aren't statistical, and leave out the method's own error."}, "search": ["the learned potential PET-MAD, with D3's dispersion, relaxed 32 placings of 2 pairs of endings, and has a work of separation of 3.65 J/m² for this one", "Rh₂P ends, before relaxing and in one cell of its face, in Rh, P at 0.8 Å, Rh at 1.6 Å", "Pd₂Si ends, before relaxing and in one cell of its face, in Pd₃Si₂, Pd₃Si at 1.7 Å"], "other_endings": ["in the same DFT with Pd₂Si ending in Pd₃Si, Pd₃Si₂ at 1.7 Å, which ranks 0.18 J/m² behind: contact potential +0.01 eV and work of separation 3.12 J/m², with a bare work function of 4.70 eV for Pd₂Si and Pd–P nearest across (its joined cell's furthest atom, of Rh, moved 0.19 Å)", "another pair of endings ties with the first, in this ranking or in the potential's alone, so its values could have come first"], "bonding": "shortest distance across 2.30 Å (Si–Rh, the film's atom first); contacts within 1.17 times their covalent radii and 0.7 Å of both atoms' shortest: Si–Rh 5.1 per nm² at 2.30 Å, Pd–P 7.6 per nm² at 2.56 Å, Pd–Rh 22.9 per nm² at 2.71–2.92 Å", "structure": {"cell_A": [[0.0, 6.734, 0.0], [-5.832, -3.367, 0.0], [0.0, 0.0, 38.4]], "symbols": "Rh P Rh Rh P Rh Rh P Rh Rh P Rh Rh P Rh Rh P Rh Rh P Rh Rh P Rh Rh P Rh Rh P Rh Rh P Rh Rh P Rh Pd Pd Pd Si Pd Pd Pd Si Si Pd Pd Pd Si Pd Pd Pd Si Si Pd Pd Pd Si Pd Pd Pd Si Si Pd Pd Pd Si Pd Pd Pd Si Si", "substrate_atoms": 36, "positions_from_the_learned_potential_A": [[-3.88, 2.24, 7.23], [-3.89, -0.0, 7.96], [-1.94, 1.12, 8.77], [-3.89, -0.0, 10.33], [-1.94, 1.12, 11.12], [-3.89, 2.24, 11.91], [-1.94, 1.12, 13.49], [-3.89, 2.25, 14.27], [-3.88, 0.0, 15.06], [-3.91, 2.26, 16.64], [-3.86, 0.02, 17.42], [-1.95, 1.12, 18.16], [-5.83, -1.13, 7.23], [-5.83, 3.36, 7.96], [-3.89, 4.49, 8.77], [-5.83, 3.37, 10.33], [-3.89, -2.24, 11.12], [-5.83, -1.12, 11.91], [-3.89, 4.49, 13.49], [-5.83, -1.12, 14.27], [-0.01, 0.0, 15.06], [-5.81, -1.11, 16.64], [-0.02, 0.02, 17.42], [-3.89, 4.49, 18.24], [-1.94, 5.61, 7.23], [-1.94, 3.36, 7.96], [-5.83, 1.12, 8.77], [-1.94, 3.37, 10.33], [-0.0, 4.49, 11.12], [-1.94, -1.12, 11.91], [-0.0, 4.49, 13.5], [-1.94, -1.12, 14.27], [-1.94, 3.36, 15.06], [-1.95, 5.59, 16.64], [-1.94, 3.34, 17.42], [-0.0, 4.49, 18.24], [-4.11, 2.36, 31.12], [-1.95, 5.35, 31.12], [-5.62, -1.0, 31.12], [-1.95, 1.11, 31.17], [-0.32, 0.17, 29.61], [-1.95, 3.0, 29.61], [-3.59, 0.17, 29.6], [-0.01, 4.48, 29.81], [-3.9, 4.48, 29.81], [-4.21, 2.42, 28.01], [-1.95, 5.24, 28.01], [-5.52, -0.95, 28.01], [-1.95, 1.12, 28.05], [-0.37, 0.2, 26.44], [-1.95, 2.95, 26.44], [-3.53, 0.2, 26.44], [-0.01, 4.48, 26.44], [-3.9, 4.48, 26.44], [-4.22, 2.42, 24.84], [-1.95, 5.23, 24.84], [-5.52, -0.94, 24.84], [-1.95, 1.12, 24.84], [-0.38, 0.21, 23.23], [-1.95, 2.93, 23.23], [-3.52, 0.21, 23.22], [-0.01, 4.48, 23.38], [-3.89, 4.48, 23.38], [-4.14, 2.38, 21.68], [-1.94, 5.32, 21.68], [-5.59, -0.99, 21.67], [-1.95, 1.12, 21.38], [-0.18, 0.1, 19.95], [-1.95, 3.16, 19.95], [-3.71, 0.1, 19.95], [-0.0, 4.48, 20.53], [-3.89, 4.49, 20.53]], "relaxed_positions_A": [[-3.88, 2.24, 7.23], [-3.89, -0.0, 7.96], [-1.94, 1.12, 8.77], [-3.89, -0.0, 10.33], [-1.94, 1.12, 11.12], [-3.89, 2.24, 11.91], [-1.94, 1.12, 13.49], [-3.88, 2.24, 14.29], [-3.87, 0.0, 15.08], [-3.91, 2.25, 16.67], [-3.85, 0.01, 17.44], [-1.94, 1.12, 18.21], [-5.83, -1.13, 7.23], [-5.83, 3.36, 7.96], [-3.89, 4.49, 8.77], [-5.83, 3.37, 10.33], [-3.89, -2.24, 11.12], [-5.83, -1.12, 11.91], [-3.88, 4.48, 13.5], [-5.82, -1.13, 14.29], [-0.0, 0.0, 15.08], [-5.8, -1.11, 16.67], [-0.02, 0.01, 17.44], [-3.88, 4.48, 18.28], [-1.94, 5.61, 7.23], [-1.94, 3.36, 7.96], [-5.83, 1.12, 8.77], [-1.94, 3.37, 10.33], [-0.0, 4.49, 11.12], [-1.94, -1.12, 11.91], [0.01, 4.49, 13.5], [-1.94, -1.13, 14.29], [-1.94, 3.35, 15.08], [-1.94, 5.58, 16.67], [-1.94, 3.33, 17.44], [0.01, 4.49, 18.28], [-4.1, 2.36, 31.19], [-1.94, 5.36, 31.2], [-5.61, -1.0, 31.19], [-1.94, 1.12, 31.24], [-0.3, 0.17, 29.68], [-1.94, 3.01, 29.68], [-3.58, 0.17, 29.68], [0.0, 4.48, 29.89], [-3.89, 4.49, 29.89], [-4.2, 2.43, 28.09], [-1.94, 5.24, 28.09], [-5.51, -0.95, 28.09], [-1.94, 1.12, 28.13], [-0.36, 0.2, 26.52], [-1.94, 2.95, 26.52], [-3.52, 0.2, 26.52], [0.0, 4.48, 26.52], [-3.88, 4.48, 26.52], [-4.21, 2.42, 24.92], [-1.94, 5.23, 24.92], [-5.5, -0.94, 24.92], [-1.94, 1.12, 24.92], [-0.36, 0.21, 23.28], [-1.94, 2.94, 23.28], [-3.52, 0.2, 23.28], [0.01, 4.48, 23.44], [-3.88, 4.48, 23.44], [-4.12, 2.38, 21.7], [-1.94, 5.34, 21.7], [-5.59, -0.99, 21.7], [-1.94, 1.12, 21.42], [-0.17, 0.1, 20.0], [-1.94, 3.15, 19.99], [-3.7, 0.1, 20.0], [0.01, 4.48, 20.58], [-3.88, 4.48, 20.58]], "largest_force_eV_per_A": 0.014}, "run_times": ["structure search with the learned potential PET-MAD and D3 (72 atoms): 115 s on 16 vCPUs (Intel Xeon).", "r²SCAN+rVV10 relaxation of a slab in our DFT code, 5 runs (36 to 72 atoms): 52 to 315 s each on 16 vCPUs (AMD EPYC, Intel Xeon).", "r²SCAN+rVV10 single point of a slab in our DFT code, 5 runs (36 to 72 atoms): 34 to 184 s each on 16 vCPUs (AMD EPYC, Intel Xeon)."]}